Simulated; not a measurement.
{"formula": "Ca3AuSb", "space_group": "P2_1/m", "property": "Mössbauer parameters", "of": {"nucleus": "197Au"}, "method": {"name": "r²SCAN+rVV10", "program": "dft", "known_error": "Those of linear gold(I) were 11 to 38% too small, and those of square-planar gold(III) up to 1.9 mm/s off, most of all where the measured one is near zero. These runs use the DFT code's usual PAW data, as the ground state did."}, "notes": ["The hyperfine field rests on the calculated magnetic order, leaves out its orbital and dipolar parts, which can be as large, and isn't given as a value. It has hardly been tested at this nucleus, and may be several times off.", "Spin–orbit coupling is left out, which can move the gradients at and beside Au and Sb. In our tests it moved some heavy elements' by next to nothing, and Bi's in Bi₂Se₃ by over half.", "The gradients are those of the magnetic state, whose order, uneven filling of the orbitals or slight distortion can give a site a gradient or an asymmetry that the structure's symmetry forbids.", "The line was fitted to shifts from −1.47 to +2.45 mm/s, so one outside that range may be further off."], "caution": "The crystal's structure or ground state is in some doubt; see the notes after the results.", "values": {"sites": {"Au": {"isomer_shift_mm_per_s": null, "quadrupole_splitting_mm_per_s": -1.95, "Vzz_1e21_V_per_m2": -16.8, "asymmetry": 0.75, "Vzz_axis": "along b", "contact_hyperfine_field_T": null}}}, "structure": {"cell": {"a": 8.037, "b": 4.596, "c": 8.55, "beta": 112.86}, "sites": [["Ca", "2e", 0.0535, 0.25, 0.2263], ["Ca", "2e", 0.3293, 0.25, 0.9378], ["Ca", "2e", 0.655, 0.25, 0.4077], ["Au", "2e", 0.072, 0.25, 0.5951], ["Sb", "2e", 0.668, 0.25, 0.8063]], "relaxed_in": "r²SCAN+rVV10", "starting_structure": "a calculated one from the Alexandria database"}, "ground_state": {"method": "r²SCAN+rVV10", "program": "dft", "energy_above_hull_meV_per_atom": 96, "magnetic_order": "ferromagnetic", "kind_of_order_is_decided_in_this_method": false}, "notes_on_the_results": {"notes": ["The parameters are for atoms at rest. Velocities are for the γ ray of 77.3 keV. The splitting has the sign of eQVzz, for the ground level's tabulated quadrupole moment Q of +547 mb (Stone, IAEA, INDC(NDS)-0833, 2021).", "At Au the isomer shift comes out as +6.25 mm/s.", "At Au the calculation gives a contact hyperfine field of +17.4 T, counted as positive along the crystal's net spin moment.", "By Löwdin's projections in the DFT code, Au's d orbitals hold 9.67 electrons, and dxy + dx²−y² − (dxz + dyz)/2 − dz² is 0.00, with z along the axis of Vzz. These counts move charge from anions to cations, so they compare only between sites with like neighbours, and to about 0.03 electron. A positive imbalance makes Vzz more positive, but uneven p orbitals, which aren't counted, often outweigh it.", "The isomer shift is against a source in Pt, from the density at the nucleus by a straight line that is fitted to the measured shifts of 12 sites. It misses those by nearly a fifth of their range, so the shift isn't given as a value.", "The remaining notes are on the crystal's structure and ground state.", "The magnetic order is undecided, since a rougher run with opposed spins, which are slight within the atomic spheres, ended near or below parallel spins and wasn't followed up. DFT often gives a metal weak moments that the real one lacks, so this one's may not be real."]}, "run_times": {"this_property": ["r²SCAN+rVV10 single point with electric field gradients (10 atoms, 1,440 k-points, spin-polarised): 2.3 min on 16 vCPUs (Intel Xeon).", "r²SCAN+rVV10 single point with electric field gradients on a coarser k-mesh as a check (10 atoms, 616 k-points, spin-polarised): 3.0 min on 16 vCPUs (Intel Xeon).", "r²SCAN+rVV10 single point (10 atoms, 324 k-points, spin-polarised): 88 s on 16 vCPUs (Intel Xeon).", "Together these used 1.8 vCPU-hours."]}}